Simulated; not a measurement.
{"formula": "Sr2PdRhO6", "space_group": "C2/m", "property": "effective masses", "method": {"name": "r²SCAN without spin–orbit coupling or phonons, as the bare bands' conductivity masses, averaged over each edge's carriers at 300 K", "program": "The DFT code and BoltzTraP2 26.3.1"}, "notes": ["A carrier's mass is the harmonic mean over directions.", "The distance to the next band is the least at one k-point, among the states within 0.1 eV of the edge.", "The masses are averaged over magnetic domains.", "The moments are held in their order, which a real crystal may have lost at 300 K. Another order, even of nearly the same energy, can halve or double a heavy mass.", "The remaining notes are on the crystal's structure and ground state.", "r²SCAN can choose the wrong magnetic order, or give one to a crystal that really has none."], "caution": "Some of these results are doubtful; see the notes after them.", "structure": {"cell": {"a": 9.678, "b": 5.467, "c": 5.669, "beta": 124.97}, "sites": [["Sr", "4i", 0.2497, 0, 0.7454], ["Pd", "2a", 0, 0, 0], ["Rh", "2d", 0, 0.5, 0.5], ["O", "4i", 0.2509, 0, 0.1692], ["O", "8j", 0.0485, 0.2502, 0.306]], "relaxed_in": "r²SCAN", "starting_structure": "a calculated one from the Alexandria database"}, "values": {"electron_mass_mₑ": 9.3, "electron_masses_by_direction_mₑ": {"at 12° from [10−1]": 7.5, "along b": 9.4, "at 22° from [101]": 12}, "electron_density_of_states_mass_mₑ": 14, "effective_density_of_conduction_states_at_300_K_per_cm3": 1.3e+21, "distance_to_the_next_conduction_band_of_its_spin_eV": 0.0, "hole_mass_mₑ": 2.4, "hole_masses_by_direction_mₑ": {"along [10−1]": 1.9, "at 20° from the normal to the ab plane": 2.7, "along b": 2.8}, "hole_density_of_states_mass_mₑ": 3.5, "effective_density_of_valence_states_at_300_K_per_cm3": 1.7e+20, "distance_to_the_next_valence_band_of_its_spin_eV": 0.14}, "ground_state": {"method": "r²SCAN", "program": "dft", "energy_above_hull_meV_per_atom": 39, "magnetic_order": "antiferromagnetic"}, "notes_on_the_results": {"notes": ["The gap of these bands, 0.31 eV, is well under HSE06's, 1.02, but HSE06 can overstate the gaps of such compounds, so either may be the nearer.", "The real crystal may be a metal, without these band edges.", "The magnetic cell is twice as large as the crystal's primitive cell. That folds the bands, so the next band can be the same one, brought from another wavevector.", "The interpolation failed our checks on a uniform k-mesh of 256 points, so these masses are from one of 648, with any finer points near the band edges.", "A check of the slopes at some points suggests that the interpolation makes the electrons about 9% too heavy.", "The remaining notes are on the crystal's structure and ground state.", "Without a U, the gap in r²SCAN of a compound with moments on an open d shell can be several times too narrow.", "The ground state leaves out spin–orbit coupling, which is strong on Rh, and can change or remove the moments, and with them the order and any gap."], "on_the_method": {"known_error": "We have no test on magnets or on bands as narrow as its electrons', whose masses depend strongly on the functional, and whose real carriers often hop as small polarons."}}, "run_times": {"this_property": ["r²SCAN single point with band energies, 14 runs (20 atoms, 400 k-points, spin-polarised): from 60 s (bands at 1 k-point) to 2.3 min (bands at 326 k-points) on 16 vCPUs (AMD EPYC), summing to 24 min.", "BoltzTraP2, band interpolation and Boltzmann transport (20 atoms, 16 bands, 664 irreducible k-points): 14 s on 4 vCPUs (Intel Xeon).", "BoltzTraP2, band interpolation and Boltzmann transport (20 atoms, 16 bands, 1,871 irreducible k-points): 48 s on 32 vCPUs (AMD EPYC).", "Together these used 6.8 vCPU-hours."]}}